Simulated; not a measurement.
{"formula": "Ba2Au3Zn4Ga", "space_group": "P-4m2", "property": "Mössbauer parameters", "of": {"nucleus": "197Au"}, "method": {"name": "r²SCAN", "program": "dft", "known_error": "Those of linear gold(I) were 11 to 38% too small, and those of square-planar gold(III) up to 1.9 mm/s off, most of all where the measured one is near zero."}, "notes": ["Spin–orbit coupling is left out, which can move the gradients at and beside Au. In our tests it moved some heavy elements' by next to nothing, and Bi's in Bi₂Se₃ by over half.", "The line was fitted to shifts from −1.47 to +2.45 mm/s, so one outside that range may be further off."], "structure": {"cell": {"a": 4.581, "c": 10.726}, "sites": [["Ba", "2g", 0, 0.5, 0.2479], ["Au", "1a", 0, 0, 0], ["Au", "2g", 0, 0.5, 0.6256], ["Zn", "1c", 0.5, 0.5, 0.5], ["Zn", "1d", 0, 0, 0.5], ["Zn", "2g", 0, 0.5, 0.8769], ["Ga", "1b", 0.5, 0.5, 0]], "relaxed_in": "r²SCAN", "starting_structure": "a calculated one from the Alexandria database"}, "values": {"sites": {"Au1": {"isomer_shift_mm_per_s": null, "quadrupole_splitting_mm_per_s": 2.01, "Vzz_1e21_V_per_m2": 18.9, "asymmetry": 0, "Vzz_axis": "along c"}, "Au2": {"isomer_shift_mm_per_s": null, "quadrupole_splitting_mm_per_s": -1.51, "Vzz_1e21_V_per_m2": -14.1, "asymmetry": 0.19, "Vzz_axis": "along c (towards a neighbouring Zn)"}}}, "ground_state": {"method": "r²SCAN", "program": "dft", "energy_above_hull_meV_per_atom": 38, "magnetic_order": "none"}, "notes_on_the_results": {"notes": ["The parameters are for atoms at rest. Velocities are for the γ ray of 77.3 keV. The splitting has the sign of eQVzz, for the ground level's tabulated quadrupole moment Q of +547 mb (Stone, IAEA, INDC(NDS)-0833, 2021). A site's number counts its element's sites in the structure's order.", "At Au1 the isomer shift comes out as +4.47 mm/s.", "At Au2 the isomer shift comes out as +5.37 mm/s.", "By Löwdin's projections in the DFT code, Au1's d orbitals hold 9.73 electrons, and dxy + dx²−y² − (dxz + dyz)/2 − dz² is −0.01, with z along the axis of Vzz; Au2's d orbitals hold 9.75 electrons, and dxy + dx²−y² − (dxz + dyz)/2 − dz² is −0.01, with z along the axis of Vzz. These counts move charge from anions to cations, so they compare only between sites with like neighbours, and to about 0.03 electron. A positive imbalance makes Vzz more positive, but uneven p orbitals, which aren't counted, often outweigh it.", "The isomer shift is against a source in Pt, from the density at the nucleus by a straight line that is fitted to the measured shifts of 12 sites. It misses those by nearly a fifth of their range, so the shift isn't given as a value."]}, "run_times": {"this_property": ["r²SCAN single point with electric field gradients (10 atoms, 1,690 k-points): 2.5 min on 4 vCPUs (Intel Xeon).", "r²SCAN single point with electric field gradients on a coarser k-mesh as a check (10 atoms, 784 k-points): 77 s on 4 vCPUs (Intel Xeon).", "r²SCAN single point (10 atoms, 384 k-points): 43 s on 4 vCPUs (AMD EPYC).", "Together these used 18 vCPU-minutes."]}}